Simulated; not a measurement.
{"material": "amorphous Si₆₉Zr₁₈Al₁₃ oxynitride with 58% N", "nominal_atomic_percent": {"Al": 5.2, "N": 34.8, "O": 25.2, "Si": 27.6, "Zr": 7.2}, "how_its_cells_were_made": "The learned potential PET-MAD-S 1.6 cooled 6 melts of about 98 atoms (starting temperature 3700 to 4300 K) at 82 to 95 K/ps, with its pressure corrected to DFT's, to 45% of their starting temperature, and then to 300 K in a few ps. VASP, in r²SCAN+rVV10 without spin, then relaxed each glass's atoms and volume at 0 K. Springs kept the hot anions from pairing. So fast a quench leaves more disorder than a real glass has, and the composition may really crystallise or unmix.", "cell": "Number 1 of 6. One cell's values scatter about the glass's.", "atoms_in_the_cell": {"Al": 5, "N": 35, "O": 25, "Si": 28, "Zr": 7}, "structure": {"method": "A learned potential's quench, last relaxed in r²SCAN+rVV10 by our DFT code.", "cubic_cell_side_angstrom": 10.677, "positions_angstrom": {"Al": [[5.91, 0.89, 2.76], [7.3, 5.55, 8.08], [9.36, 2.59, 1.57], [0.67, 7.41, 8.01], [5.81, 2.8, 7.85]], "N": [[2.95, 3.41, 2.75], [9.6, 0.72, 1.39], [5.03, 1.75, 1.43], [7.24, 7.51, 8.03], [10.15, 1.84, 9.43], [2.28, 0.99, 2.49], [2.21, 8.57, 7.86], [0.06, 0.23, 7.17], [3.72, 6.36, 6.95], [5.8, 8.12, 4.03], [5.15, 0.09, 4.22], [1.19, 10.22, 0.17], [2.19, 1.16, 8.5], [8.42, 8.24, 5.2], [10.45, 7.02, 9.51], [2.99, 0.84, 5.48], [9.69, 9.8, 9.65], [0.58, 3.1, 7.14], [1.08, 5.83, 7.24], [2.69, 2.78, 0.15], [6.49, 10.23, 9.15], [1.08, 8.28, 2.38], [0.41, 3.33, 1.56], [5.69, 1.26, 6.77], [5.71, 4.61, 7.99], [8.63, 4.53, 9.05], [8.48, 5.91, 6.61], [0.56, 4.46, 9.72], [7.34, 2.02, 8.59], [2.94, 3.94, 8.31], [0.94, 9.95, 4.67], [4.01, 7.38, 1.56], [0.91, 2.21, 4.33], [8.21, 10.32, 7.06], [2.33, 4.46, 5.23]], "O": [[6.69, 2.09, 3.66], [2.28, 7.98, 10.56], [1.75, 7.27, 5.09], [4.14, 9.01, 6.16], [6.43, 5.62, 1.2], [10.39, 4.52, 5.02], [2.17, 5.46, 0.85], [7.93, 3.54, 5.49], [4.58, 5.24, 3.98], [3.96, 6.04, 9.67], [8.06, 2.62, 0.29], [9.91, 8.38, 7.25], [6.84, 7.8, 10.59], [6.95, 0.03, 1.48], [9.03, 6.03, 0.62], [8.97, 1.3, 4.75], [8.93, 8.75, 1.23], [4.75, 8.37, 8.69], [8.84, 3.32, 3.03], [7.58, 7.21, 2.6], [4.54, 2.85, 4.97], [4.05, 10.17, 0.25], [8.19, 9.79, 3.38], [4.74, 2.12, 9.22], [3.2, 8.94, 3.78]], "Si": [[8.38, 7.59, 6.76], [3.64, 3.96, 4.21], [0.53, 1.64, 8.06], [8.49, 10.19, 1.78], [3.14, 2.48, 9.21], [1.55, 8.43, 3.95], [9.8, 5.51, 9.86], [6.4, 8.51, 9.15], [0.93, 3.48, 5.47], [3.17, 6.62, 0.3], [3.46, 2.18, 1.62], [8.62, 2.83, 9.41], [1.38, 2.65, 2.75], [10.36, 0.43, 10.53], [6.93, 0.5, 7.75], [8.09, 2.53, 4.18], [4.15, 5.21, 8.25], [9.0, 4.7, 5.72], [4.66, 9.21, 4.58], [1.48, 4.03, 0.42], [3.8, 7.97, 7.43], [1.88, 0.77, 4.17], [1.25, 4.41, 8.15], [7.58, 6.74, 0.95], [4.69, 1.27, 5.39], [9.55, 9.92, 8.03], [2.27, 5.98, 6.02], [7.47, 8.31, 3.84]], "Zr": [[2.85, 9.22, 1.67], [6.24, 1.19, 10.5], [9.39, 10.19, 5.26], [5.38, 6.48, 2.69], [2.71, 9.96, 9.56], [1.94, 10.21, 6.57], [0.03, 8.32, 0.38]]}}, "density": {"method": "The volume that VASP's r²SCAN+rVV10 gave after the learned potential's quench.", "known_error": "It was 4% from the measured density (root mean square) in 45 oxide glasses and dense films.", "g_per_cm3": 3.34}, "thermal_conductivity": {"method": "Calculated by the harmonic theory of Allen and Feldman, in r²SCAN+rVV10 without spin, by our plane-wave PAW DFT code. That relaxed the cell's atoms again at its volume, to 0.003 eV/Å, and found its force constants by perturbation theory, at 500 eV and Γ. They were interpolated to 4×4×4 wavevectors, with the long-ranged forces of the Born charges. A mode's diffusivity sums its couplings to the others by the heat flux, and we gave that sum's delta function a Gaussian's standard deviation of 1.6 meV, which is four spacings of the lower half of the modes. The modes have Bose–Einstein statistics, and the structure is frozen at every temperature. Anharmonicity, the long free paths of sound waves, any electrons' heat and a film's interfaces are left out.", "known_error": "It usually reads low, and it failed its check on films. For about 55 bulk oxide glasses at room temperature, it gave a median 0.8 of the measured value, and 0.65 to 1.1 for eight in ten. About a quarter of those were measured as diffusivities, which we multiplied by our own heat capacities. For 19 oxide and nitride films the median was 0.8 too, but that range was 0.5 to 1.6, and it predicted the changes between one laboratory's films no better than assuming none. In–Zn and In–Ga–Zn oxides read 0.45 to 0.75, and no oxide of Hf or Zr could be checked. Other temperatures are nearly unchecked, and the cold values can be much lower still, as Si₃N₄'s was at 100 K.", "at_300_k_w_per_m_k": 1.03, "along_x_y_and_z_at_300_k_w_per_m_k": [0.971, 1.02, 1.09], "by_temperature_w_per_m_k": {"100 K": 0.413, "150 K": 0.634, "200 K": 0.803, "250 K": 0.93, "300 K": 1.03, "400 K": 1.16, "500 K": 1.24, "600 K": 1.29}}, "dielectric_response": {"method": "Perturbation theory in r²SCAN+rVV10 by our DFT code, on a shifted 2×2×2 mesh, with the ions' part from the harmonic modes at Γ. One soft mode can dominate that part in a cell.", "known_error": "These weren't themselves checked against measurements. In 356 oxide cells both constants were a median 2% above those of a method in VASP, whose static constant erred by about 25% against measured oxides. That one was 1.6 to 1.8 times too high for five of nine films with much La or Zr, and only 0.4 to 0.6 of the four highest measured constants, those of Nb₂O₅, SrTa₂O₆, LaLuO₃ and a bismuth borate.", "electronic_dielectric_constant": 3.84, "static_dielectric_constant": 9.1, "mean_born_charges_e": {"Al": 2.75, "N": -2.43, "O": -2.06, "Si": 3.33, "Zr": 4.25}}, "run_times": ["r²SCAN+rVV10 relaxation, perturbation theory with a field and Allen–Feldman sums in our DFT code (100 atoms): 431 s on 16 vCPUs (AMD EPYC)."]}